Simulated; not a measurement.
{"series": "Binding of C₂H₈N₂, to give Hg(II) with n × ethylenediamine, at a net charge of +2", "what_changes": "the number of ligands, n", "about": "These values are gathered from the members' own records, and the series may have further members that aren't given here. A pair of members is compared in the methods that have both. The methods disagree on it if two put it in opposite orders, each by more than any stated margin, and it's otherwise too close to tell if one is within that margin. Signs are counted likewise. A percentage is null where the mean size is within the margin. Agreement between methods doesn't show that they're right.", "quantities": [{"quantity": "log₁₀ K of binding, with 12 outer waters", "methods_and_checks": ["Single points in def2-TZVPD and SMD water, with any CCSD(T) in a local approximation (DLPNO) and near its basis limit, on B3LYP-D4's structures and vibrations of the lowest forms that a learned potential proposed, at 25 °C. Any CCSD(T) has ωB97M-V's outer waters. All methods share their arrangements, which scatter by about 6 kJ/mol a solute, so small differences between members may be chance. Against 553 binding constants that were measured, or follow from measured constants, ωB97M-V's values with 12 outer waters were 2.5 powers of ten off on average (50% of their mean size), with a mean error of +1.8. The other methods' average misses were: PBE0-D3(BJ) 3.3, r²SCAN-D4 2.9, CCSD(T) 2.5 (on 131). Between like-charged cases that differ only in the ion or the ligand, the 2741 changes were off by 67% of their measured mean size, and 92% of the 1754 of a power of ten or more had the right sign. Within one oxidation state, the 2708 changes were off by 67% of their measured mean size, and 92% of the 1736 of a power of ten or more had the right sign. The check of ωB97M-V, whose marks were 2 powers of ten, 50% and 85%, was missed."], "members": [{"member": "n = 1", "note": "[Hg(H₂O)₆]²⁺ + C₂H₈N₂ ⇌ [Hg(C₂H₈N₂)(H₂O)₄]²⁺ + 2 H₂O. Its record lists a doubt.", "ωB97M-V": 13.5, "PBE0-D3(BJ)": 14.3, "r²SCAN-D4": 12.6}, {"member": "n = 2", "note": "[Hg(C₂H₈N₂)(H₂O)₄]²⁺ + C₂H₈N₂ ⇌ [Hg(C₂H₈N₂)₂]²⁺ + 4 H₂O. Its record lists a doubt.", "ωB97M-V": 11.7, "PBE0-D3(BJ)": 15.0, "r²SCAN-D4": 11.1}], "agreement": {"margin": 0.5, "all methods": {"on_each_member's_sign": {"agree": 2, "disagree": 0}, "on_each_pair's_order": {"agree": 0, "disagree": 1}}, "PBE0-D3(BJ) against ωB97M-V": {"on_each_member's_sign": {"agree": 2, "disagree": 0}, "on_each_pair's_order": {"agree": 0, "disagree": 1}, "mean_difference": 2.05, "mean_absolute_difference_as_percent_of_the_mean_size": 16.3, "mean_absolute_difference_in_changes_between_members_as_percent_of_their_mean_size": 138.9}, "r²SCAN-D4 against ωB97M-V": {"on_each_member's_sign": {"agree": 2, "disagree": 0}, "on_each_pair's_order": {"agree": 1, "disagree": 0}, "mean_difference": -0.75, "mean_absolute_difference_as_percent_of_the_mean_size": 6.0, "mean_absolute_difference_in_changes_between_members_as_percent_of_their_mean_size": 16.7}}}, {"quantity": "log₁₀ K of binding, with no outer waters", "methods_and_checks": ["Single points in def2-TZVPD and SMD water, with any CCSD(T) in a local approximation (DLPNO) and near its basis limit, on B3LYP-D4's structures and vibrations of the lowest forms that a learned potential proposed, at 25 °C. Each species' form was chosen by ωB97M-V, allowing for outer waters, and so needn't be its lowest without them, or in another method. Against 553 binding constants that were measured, or follow from measured constants, ωB97M-V's values with no outer waters were 9.3 powers of ten off on average (185% of their mean size), with a mean error of +9.3. The other methods' average misses were: PBE0-D3(BJ) 10.0, r²SCAN-D4 10.1, LC-ωPBE-D3(BJ) 10.4, CCSD(T) 9.1 (on 188). Between like-charged cases that differ only in the ion or the ligand, the 2741 changes were off by 121% of their measured mean size, and 93% of the 1754 of a power of ten or more had the right sign. Within one oxidation state, the 2708 changes were off by 120% of their measured mean size, and 93% of the 1736 of a power of ten or more had the right sign. The check of ωB97M-V, whose marks were 2 powers of ten, 50% and 85%, was missed."], "members": [{"member": "n = 1", "note": "[Hg(H₂O)₆]²⁺ + C₂H₈N₂ ⇌ [Hg(C₂H₈N₂)(H₂O)₃]²⁺ + 3 H₂O. Its record lists a doubt.", "ωB97M-V": 17.2, "PBE0-D3(BJ)": 19.4, "r²SCAN-D4": 17.2, "LC-ωPBE-D3(BJ)": 20.1, "CCSD(T)": 20.0}, {"member": "n = 2", "note": "[Hg(C₂H₈N₂)(H₂O)₃]²⁺ + C₂H₈N₂ ⇌ [Hg(C₂H₈N₂)₂]²⁺ + 3 H₂O. Its record lists a doubt.", "ωB97M-V": 17.2, "PBE0-D3(BJ)": 18.9, "r²SCAN-D4": 17.1, "LC-ωPBE-D3(BJ)": 19.9, "CCSD(T)": 20.1}], "agreement": {"margin": 0.5, "all methods": {"on_each_member's_sign": {"agree": 2, "disagree": 0}, "on_each_pair's_order": {"agree": 0, "disagree": 0, "too_close_to_tell": 1}}, "PBE0-D3(BJ) against ωB97M-V": {"on_each_member's_sign": {"agree": 2, "disagree": 0}, "on_each_pair's_order": {"agree": 0, "disagree": 0, "too_close_to_tell": 1}, "mean_difference": 1.95, "mean_absolute_difference_as_percent_of_the_mean_size": 11.3, "mean_absolute_difference_in_changes_between_members_as_percent_of_their_mean_size": null}, "r²SCAN-D4 against ωB97M-V": {"on_each_member's_sign": {"agree": 2, "disagree": 0}, "on_each_pair's_order": {"agree": 0, "disagree": 0, "too_close_to_tell": 1}, "mean_difference": -0.05, "mean_absolute_difference_as_percent_of_the_mean_size": 0.3, "mean_absolute_difference_in_changes_between_members_as_percent_of_their_mean_size": null}, "LC-ωPBE-D3(BJ) against ωB97M-V": {"on_each_member's_sign": {"agree": 2, "disagree": 0}, "on_each_pair's_order": {"agree": 0, "disagree": 0, "too_close_to_tell": 1}, "mean_difference": 2.8, "mean_absolute_difference_as_percent_of_the_mean_size": 16.3, "mean_absolute_difference_in_changes_between_members_as_percent_of_their_mean_size": null}, "CCSD(T) against ωB97M-V": {"on_each_member's_sign": {"agree": 2, "disagree": 0}, "on_each_pair's_order": {"agree": 0, "disagree": 0, "too_close_to_tell": 1}, "mean_difference": 2.85, "mean_absolute_difference_as_percent_of_the_mean_size": 16.6, "mean_absolute_difference_in_changes_between_members_as_percent_of_their_mean_size": null}}}, {"quantity": "the product's shortest bond from the centre to that ligand, in Å", "methods_and_checks": ["B3LYP-D4 in C-PCM water, with no outer waters. Each species' form was chosen by ωB97M-V, allowing for outer waters, and so needn't be its lowest without them, or in another method."], "members": [{"member": "n = 1", "note": "In [Hg(C₂H₈N₂)(H₂O)₃]²⁺.", "B3LYP-D4": 2.302}, {"member": "n = 2", "note": "In [Hg(C₂H₈N₂)₂]²⁺.", "B3LYP-D4": 2.307}]}]}